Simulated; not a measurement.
{"formula": "GaCrMoO6", "space_group": "P4_2nm", "property": "altermagnetism and spin splitting", "method": {"name": "r²SCAN+U (U = 1 eV on Cr and 2.7 eV on Mo)", "program": "dft", "known_error": "Its classing of a given order agreed with a second analysis for all 137 antiferromagnets in our tests, so it is as sure as the calculated order and structure."}, "notes": ["The remaining notes are on the crystal's structure and ground state.", "In our tests on oxides, the gap in r²SCAN with a U missed measured ones by 0.5 eV on average, and was about as often too wide as too narrow.", "r²SCAN+U can choose the wrong magnetic order, or give one to a crystal that really has none."], "values": {"is_altermagnet": false, "largest_spin_moment_within_a_sphere_μB": 2.37, "best_other_order_less_best_altermagnet_meV_per_magnetic_atom": -2.0}, "structure": {"cell": {"a": 4.579, "c": 8.869}, "sites": [["Ga", "2a", 0, 0, 0], ["Cr", "2a", 0, 0, 0.3293], ["Mo", "2a", 0, 0, 0.6635], ["O", "4c", 0.1948, 0.1948, 0.8256], ["O", "4c", 0.1956, 0.1956, 0.5043], ["O", "4c", 0.2001, 0.2001, 0.1641]], "relaxed_in": "r²SCAN+U (U = 1 eV on Cr and 2.7 eV on Mo)", "starting_structure": "a calculated one from the Alexandria database"}, "ground_state": {"method": "r²SCAN+U", "program": "dft", "energy_above_hull_meV_per_atom": 45, "magnetic_order": "antiferromagnetic"}, "notes_on_the_results": {"notes": ["In the calculated order, spins are opposed in all of the Cr–Cr pairs at 4.58 Å and in half at 5.49 Å. The real crystal's pattern can be another.", "It isn't an altermagnet, since a translation takes one spin's atoms to the other's, which makes the two spins' bands the same at every k-point. Of the orders that were searched, the best altermagnet lies 2 meV per Cr higher. That compares the best order of each sort on the structure and k-points of the search's rougher runs, and so leaves out what each gains by relaxing."]}}